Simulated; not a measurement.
{"formula": "Zr3Fe2Cu2P4", "space_group": "P-3m1", "property": "magnetic ground state among collinear orders", "method": {"name": "r²SCAN", "program": "dft", "known_error": "On metals of V to Ni other than oxides and halides in our tests, it told rightly whether a magnet has a net moment or is an antiferromagnet in 82 of 96, made strong magnets' net moments 14% too large on average, and gave moments to 13 of 22 that have no magnetic order. Its competing phases and elements may have used any of our builds. Put on one zero, their energies agreed within 0.13 meV per atom in nine of ten, but about one magnetic run in fifty ended in another state."}, "notes": ["The moments are spins alone, and a site's is that within a sphere whose radius is about 0.4 of its atom's shortest bond.", "r²SCAN puts the magnetic metals Cr, Fe and Co too low in energy beside many of their compounds, so one that has been made can seem unstable, most of all where that element is among its competing phases.", "Plain r²SCAN's moments in the antiferromagnetic metals that we tested were about right where the measured ones are large, but 1 to 2 μB too high where those are about 2 μB or less. Plain r²SCAN also gives moments, small or large, to many metals that have no magnetic order."], "caution": "Some of these results are doubtful; see the notes after them.", "structure": {"cell": {"a": 3.779, "c": 13.325}, "sites": [["Zr", "1a", 0, 0, 0], ["Zr", "2c", 0, 0, 0.2778], ["Fe", "2d", "1/3", "2/3", 0.4349], ["Cu", "2d", "1/3", "2/3", 0.8627], ["P", "2d", "1/3", "2/3", 0.1368], ["P", "2d", "1/3", "2/3", 0.6057]], "relaxed_in": "r²SCAN", "starting_structure": "a calculated one from the Alexandria database"}, "values": {"magnetic_order": "antiferromagnetic", "kind_of_order_is_decided_in_this_method": true, "net_moment_μB_per_formula_unit": 0.0, "site_moments_μB": {"Fe": [1.98, -1.98]}, "list_of_orders": [{"order": "the ground state's order (spins opposed in 2/3 of the Fe–Fe pairs at 2.73 Å and 1/3 at 11.86 Å)", "energy_meV_per_magnetic_atom": -84}, {"order": "spins opposed in 2/3 of the Fe–Fe pairs at 2.73 Å and 2/3 at 11.86 Å", "energy_meV_per_magnetic_atom": -84}, {"order": "spins opposed in 1/3 of the Fe–Fe pairs at 2.73 Å and 2/3 at 11.86 Å", "energy_meV_per_magnetic_atom": -45}, {"order": "spins opposed in all of the Fe–Fe pairs at 2.73 Å and all at 11.86 Å", "energy_meV_per_magnetic_atom": -44}, {"order": "parallel spins (1.4 μB on Fe)", "energy_meV_per_magnetic_atom": 0}]}, "ground_state": {"method": "r²SCAN", "program": "dft", "energy_above_hull_meV_per_atom": 71}, "notes_on_the_results": {"notes": ["By their coarse meshes of k-points, the list's energies can be several meV off.", "Spins are opposed in 2/3 of the Fe–Fe pairs at 2.79 Å and in 2/3 at 3.78 Å. The spins form (101) layers 1.5 to 1.7 Å apart, two up and two down.", "This is the lowest state found from 15 collinear starts. The list's distances and energies, per Fe, are from rougher runs with fewer k-points, on the structure relaxed from parallel spins. With the two compared states relaxed and with the full k-points, this state lies 102 meV per Fe below parallel spins. The list leaves out further states, from −42 up.", "In its magnetic order, a distortion shifts atoms by up to 0.01 Å, which is averaged out in the structure that is given."]}}